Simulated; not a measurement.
{"formula": "La2Hf2O7", "space_group": "Fd-3m", "property": "the electronic and static permittivities, Born charges and optical vibrations at Γ", "method": {"name": "the dielectric response, starting from the crystal as relaxed in r²SCAN+D3", "program": "our DFT code", "run_in": "r²SCAN+D3", "as_run": ["Our DFT code calculated the response to a field and the vibrations at Γ by perturbation theory in r²SCAN+D3, for the relaxed crystal."], "by_quantity": ["birefringence: r²SCAN+D3, of the electrons alone, at long wavelengths; in size", "refractive index: r²SCAN+D3, of the electrons alone, at long wavelengths"], "in_general": "Perturbation theory gives the electronic permittivity and, except in most magnets, the Born charges. Where it can't take the ground state's functional, another stands in. Harmonic vibrations give the ions' part. Against measurements, r²SCAN's electronic permittivity was typically 5% off (HSE06's 2%), at worst 31% high or 66% low, and the top frequency 3%. Across 120 crystals, r²SCAN's static permittivity was typically 4% off below 20, and 21% above. Our DFT code gives the electrons' response and force constants. A repeat uses VASP. Our own scripts take slopes where runs give only forces or Berry phases, impose symmetry and sum rules, find the modes, and apply Gonze and Lee's formulas."}, "notes": ["Our DFT code calculated the response to a field and the vibrations at Γ by perturbation theory in r²SCAN+D3, for the relaxed crystal."], "structure": {"origin_choice": 2, "cell": {"a": 10.748}, "sites": [["La", "16c", 0, 0, 0], ["Hf", "16d", 0.5, 0.5, 0.5], ["O", "8a", 0.125, 0.125, 0.125], ["O", "48f", 0.4198, 0.125, 0.125]], "relaxed_in": "r²SCAN+D3", "starting_structure": "a calculated one from the Materials Project"}, "values": {"electronic_permittivity": 4.31, "static_permittivity": 25.7, "refractive_index": 2.075, "birefringence": 0, "lowest_optical_vibration_at_Γ_in_cm⁻¹": 55, "highest_vibration_at_Γ_without_the_longitudinal_shift_in_cm⁻¹": 762, "highest_vibration_at_Γ_with_the_longitudinal_shift_in_cm⁻¹": 762}, "notes_on_the_results": {"notes": ["Electronic permittivity ε∞, with the ions held: 4.31. Well below the gap and above the vibrations, the mean gives a refractive index of 2.075.", "Born charges in e, as means over directions: La +4.12, Hf +5.41 (principal values +4.71, +5.76 and +5.76), O1 −2.81, O2 −2.71 (principal values −3.76, −2.42 and −1.94).", "Static permittivity, with the ions free and the cell held: 25.7. Of the 21.4 that the ions add to the mean, 9.03 comes from the vibration at 293 cm⁻¹ (kinetic energy 56% O, 33% Hf and 12% La), 6.31 from that at 169 cm⁻¹ (58% Hf, 29% O and 12% La) and 3.62 from that at 135 cm⁻¹ (84% La). The lowest vibration that adds 0.1 or more is at 88 cm⁻¹ (50% Hf and 46% La), and adds 1.30. The polar vibrations' mean frequency, weighted by what each adds and taken over inverse squares, is 175 cm⁻¹.", "Optical vibrations at Γ, without the longitudinal shift, run from 55 to 762 cm⁻¹, and number 63. The lowest one's kinetic energy is 97% La, and the highest one's 100% O. With the field that a long polar wave brings, the polar vibrations reach 652 cm⁻¹ at most, so the highest frequency is still the 762 of one that isn't polar."]}, "run_times": {"this_calculation": ["Our DFT code, r²SCAN+D3 DFPT Γ-point phonons, permittivity and Born charges with their ground state (22 atoms, 3×3×3 k-mesh, further k-points of its own for the field's response): 34 s on 16 vCPUs (AMD EPYC)."]}}